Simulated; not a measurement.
{"formula": "Ba2CaPuO6", "space_group": "C2/m", "property": "magnetic ground state among collinear orders", "method": {"name": "r²SCAN", "program": "dft", "known_error": "On compounds of Ce, Yb and the actinides in our tests, it told rightly whether a magnet has a net moment or is an antiferromagnet in 29 of 41, and gave moments to 30 of 43 that have no magnetic order."}, "notes": ["The moments are spins alone, and a site's is that within a sphere whose radius is about 0.4 of its atom's shortest bond.", "A label such as O2 counts that element's sites, in the structure's order.", "The values with spin–orbit coupling rest on a further run, with no atom moved and the spins started along c. All the others leave it out. A small change in an actinide's spin doesn't show that the coupling matters little.", "A partly filled 5f shell has several states in r²SCAN, and a calculation can end in one that is up to 0.1 eV per atom above the lowest, with another gap and another ranking of the magnetic orders. An order of the 5f electrons can distort a crystal far more here than it really does: in our tests it strained a cubic one by 3.5%.", "The moments on plutonium are the spins alone, without the orbital moment, which opposes the spin and is usually as large or larger. The real moments on plutonium, and their order, may be quite different, or they may vanish.", "r²SCAN puts the filled 5f levels of plutonium too high and the empty ones too low, so the real gap may be much wider than r²SCAN's, as it was by 1.5 to 2 eV in our tests of three dioxides."], "caution": "Some of these results are doubtful; see the notes after them.", "structure": {"cell": {"a": 10.582, "b": 6.065, "c": 6.167, "beta": 125.63}, "sites": [["Ba", "4i", 0.2508, 0, 0.7454], ["Ca", "2a", 0, 0, 0], ["Pu", "2d", 0, 0.5, 0.5], ["O", "4i", 0.2653, 0, 0.1966], ["O", "8j", 0.0388, 0.263, 0.3045]], "relaxed_in": "r²SCAN", "starting_structure": "a calculated one from the Alexandria database"}, "values": {"magnetic_order": "antiferromagnetic", "kind_of_order_is_decided_in_this_method": false, "net_moment_μB_per_formula_unit": 0.0, "site_moments_μB": {"Pu": [2.04, -2.04], "O2": [0.07, -0.07], "O1": [0.07, -0.07]}, "with_spin_orbit": {"sizes_of_spin_moments_μB": {"Pu": 0.03}}, "without_it_on_the_same_k_points": {"sizes_of_spin_moments_μB": {"Pu": 2.04}}, "list_of_orders_from_another_structure_or_filling": [{"order": "the ground state's order (spins opposed in half of the Pu–Pu pairs at 6.04 Å)", "energy_meV_per_magnetic_atom": -219}, {"order": "parallel spins with another filling of the orbitals", "energy_meV_per_magnetic_atom": -203}, {"order": "parallel spins", "energy_meV_per_magnetic_atom": 0}, {"order": "no moments", "energy_meV_per_magnetic_atom": 111}]}, "ground_state": {"method": "r²SCAN", "program": "dft", "energy_above_hull_meV_per_atom": 0}, "notes_on_the_results": {"notes": ["By their coarse meshes of k-points, the list's energies can be several meV off.", "The runs in the list of orders had another structure, spin state or filling of the orbitals than the ground state, so their energies don't measure the coupling of its spins.", "The crystal's relaxation began in space group I4/m with 10 atoms in the primitive cell, and didn't keep that symmetry.", "The magnetic order is undecided, since the lowest states are too close to rank with confidence. One of them has a net moment of 2.0 μB per formula unit, and the values are for another. Spins are parallel out to 6.06 Å, and opposed in half of the Pu–Pu pairs at 6.10 Å and in all at 6.17 Å. With its spins parallel, the net moment is 2.00 μB per formula unit, which counts the spin outside the spheres too.", "This is the lowest state found from seven collinear starts. The list's distances and energies, per Pu, are from rougher runs with fewer k-points, on the structure to which parallel spins first relaxed. With the two compared states relaxed and with the full k-points, this state lies 0.9 meV per Pu below parallel spins. The gap depends on the order: in r²SCAN and on the same k-points, another state, with a net moment of 2.0 μB per formula unit, has a gap that is 0.07 eV narrower. In the list, the state at 0 is a metal.", "Parallel spins gain 249 meV per Pu on leaving the crystal's symmetry, under which the electrons share a degenerate level's orbitals equally. That comes from filling some of those orbitals rather than others, together with the distortion, and mostly from the filling if the atoms hardly move. The comparison of the orders allows for it.", "Spin–orbit coupling, which the search of orders leaves out, splits an f shell's levels by itself, so the real crystal may gain nothing by distorting."]}}